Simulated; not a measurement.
{"formula": "Cd6PdO8", "space_group": "Fm-3m", "property": "spin–orbit splittings at the band edges", "method": {"name": "r²SCAN with spin–orbit coupling", "program": "dft", "known_error": "In our tests on 11 semiconductors with no atom heavier than tellurium, r²SCAN's split-off energies were typically 5% under the measured ones (in Carrier and Wei, arXiv:cond-mat/0403409), while its gaps are usually too narrow, and its spin splittings have had only one test against measurement (Sakano et al., arXiv:1205.3005)."}, "notes": ["The bands, and so the gap, were made self-consistent with spin–orbit coupling, with no atom moved.", "The crystal has an inversion, which with time reversal keeps every level twofold, so no band's spins are split.", "The remaining notes are on the crystal's structure and ground state.", "The gap of an oxide of Zn, Cd, In or tetravalent Sn in r²SCAN is often half the real one."], "values": {"r²SCAN_gap_without_the_coupling_eV": 0.57, "r²SCAN_gap_with_the_coupling_eV": 0.53, "valence_top_at": "Γ", "conduction_bottom_at": "Γ", "valence_split_off_energy_eV": 0.064, "valence_spin_splitting_meV": 0, "valence_spin_splitting_coefficient_α_eV_Å": 0, "conduction_spin_splitting_meV": 0, "conduction_spin_splitting_coefficient_α_eV_Å": 0}, "structure": {"cell": {"a": 9.314}, "sites": [["Cd", "24d", 0, 0.25, 0.25], ["Pd", "4a", 0, 0, 0], ["O", "8c", 0.25, 0.25, 0.25], ["O", "24e", 0.217, 0, 0]], "relaxed_in": "r²SCAN", "starting_structure": "a calculated one, made by putting other elements into a structure from the Materials Project or the Crystallography Open Database and relaxing it with the learned potential PET-OMat"}, "ground_state": {"method": "r²SCAN", "program": "dft", "energy_above_hull_meV_per_atom": 0, "magnetic_order": "none"}, "notes_on_the_results": {"notes": ["Without the coupling, the valence edge at Γ is a threefold level. With it, the edge there is twofold, counting spins, and a fourfold level lies 64 meV lower, which is the split-off energy. The coupling has the reverse of its sign in p orbitals, so papers often give this energy a minus sign.", "Without the coupling, the conduction edge isn't a threefold level that lies clear of the other bands, so it gets no split-off energy."]}, "run_times": {"this_property": ["r²SCAN+SOC single point with band energies (15 atoms, 4×4×4 k-mesh, with a search for the band edges over many further k-points): 8 s on 16 vCPUs (AMD EPYC)."]}}